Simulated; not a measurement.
{"formula": "RuIrPdPt", "space_group": "P4mm", "property": "orbital make-up of the electronic states", "method": {"name": "r²SCAN, with Löwdin's projections of the states", "program": "our DFT code", "known_error": "In our tests on 61 crystals, our DFT code and VASP agreed within 0.05 eV on a centre and 1 point on a share nine times in ten, but another choice of orbitals often changes a share by 10 to 60% of itself, and typically moves a centre by 0.1 eV, or by 0.3 for an early metal's d and 0.7 for a metal's p."}, "notes": ["Our DFT code projects the states on free atoms' orbitals, made orthogonal by Löwdin's method, and our own script averages over energy, so counts and shares are approximate.", "A shell's centre is the mean energy of the middle 80% of its filled states, over all its element's atoms, and its marks are the means around their 10% and 90% points. Its count includes its share of the bonds, so a formally empty shell has one too.", "Energies are from the Fermi level, and states are counted down to −12 eV. A shell may have gaps between its marks, so its centre is a mean and needn't be a level. Weight in a distant band can pull a mark far out, and the centre too.", "Densities of states are of both spins, and are converged to about 5%, except beside narrow peaks and in dips. Those at the Fermi level are averaged over about 0.1 eV, so beside a steep edge they take in its tail.", "The rest of the states lies in shells that aren't named, such as most elements' outer s, or in no orbital, as between the atoms. Most metals' empty p shells aren't projected on, so their neighbours' counts and shares take in part of that weight.", "These states are calculated without spin–orbit coupling, which would split Ir 5d and Pt 5d."], "values": {"filled_shells": {"Ru 4d": {"electrons_per_atom": 7.1, "centre_eV": -3.42, "lower_mark_eV": -6.3, "upper_mark_eV": -0.7}, "Ir 5d": {"electrons_per_atom": 7.8, "centre_eV": -3.74, "lower_mark_eV": -6.3, "upper_mark_eV": -0.9}, "Pd 4d": {"electrons_per_atom": 9.2, "centre_eV": -3.05, "lower_mark_eV": -5.5, "upper_mark_eV": -0.9}, "Pt 5d": {"electrons_per_atom": 8.9, "centre_eV": -3.66, "lower_mark_eV": -6.1, "upper_mark_eV": -1.0}}, "states_at_the_fermi_level_per_eV_per_atom": 0.88, "mean_states_per_eV_per_atom_in_ranges_from_the_fermi_level": {"−1.5 to 0 eV": 1.08, "−0.3 to 0 eV": 0.85, "0 to 0.3 eV": 0.94, "0 to 1.5 eV": 0.93}, "shares_at_the_fermi_level_percent": {"Ru 4d": 30, "Pd 4d": 24, "Ir 5d": 23, "Pt 5d": 16, "the rest": 7}, "states_at_the_fermi_level_per_eV_per_atom_of_its_element": {"Ru 4d": 1.05, "Ir 5d": 0.82, "Pd 4d": 0.83, "Pt 5d": 0.57}}, "structure": {"cell": {"a": 2.722, "c": 7.804}, "sites": [["Ru", "1a", 0, 0, 0], ["Ir", "1b", 0.5, 0.5, 0.2267], ["Pd", "1a", 0, 0, 0.4844], ["Pt", "1b", 0.5, 0.5, 0.75]], "relaxed_in": "r²SCAN", "starting_structure": "a calculated one from the Alexandria database"}, "ground_state": {"method": "r²SCAN", "program": "our DFT code", "energy_above_hull_meV_per_atom": 17, "magnetic_order": "none"}, "notes_on_the_results": {"notes": ["Within 1.5 eV of the Fermi level the density of states, per eV and atom and averaged over about 0.1 eV, is highest (1.36) at the lower end of that range. Within 1.5 eV of the Fermi level it is lowest (0.37) at the upper end of that range."]}, "run_times": {"this_property": ["Our DFT code, r²SCAN single point with density of states (4 atoms, 845 k-points, 5,184-point k-mesh for the density of states): 51 s on 4 vCPUs (Intel Xeon)."]}}